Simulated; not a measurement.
{"formula": "Rb2KGaF6", "space_group": "Fm-3m", "property": "large polarons", "method": {"name": "r²SCAN, by Fröhlich's model and Feynman's solution of it, from the band masses, the Born charges and the vibrations at Γ", "program": "dft", "known_error": "In our tests on six simple semiconductors and halides, the electrons' coupling lay within 20% of the value that follows from measurements in five (listed by Devreese, arXiv:cond-mat/0004497) and was half of it in CuCl (whose measured phonon we took from memory), and holes, edges of d or f bands and compounds of Pb, Bi or Po weren't tested."}, "notes": ["Masses are in electron masses, at the polar phonons' energy from each band edge, and α is the Fröhlich coupling. The model leaves out short-range forces, which can trap a carrier whatever its α.", "The remaining notes are on the crystal's structure and ground state.", "The gap of a halide in r²SCAN is typically 25 to 35% too narrow, by our tests."], "caution": "Some of these results are doubtful; see the notes after them.", "values": {"electron_frohlich_coupling": null, "electron_polaron_binding_meV": null, "electron_polaron_mass_m_e": null, "hole_frohlich_coupling": null, "hole_polaron_binding_meV": null, "hole_polaron_mass_m_e": null, "mean_longitudinal_polar_phonon_meV": null}, "structure": {"cell": {"a": 8.79}, "sites": [["Rb", "8c", 0.25, 0.25, 0.25], ["K", "4a", 0, 0, 0], ["Ga", "4b", 0.5, 0.5, 0.5], ["F", "24e", 0.2843, 0, 0]], "relaxed_in": "r²SCAN", "starting_structure": "a calculated one from the Materials Project"}, "ground_state": {"method": "r²SCAN", "program": "dft", "energy_above_hull_meV_per_atom": 0, "magnetic_order": "none"}, "notes_on_the_results": {"notes": ["A vibration at Γ is imaginary, at 40i cm⁻¹, so the crystal would distort. That vibration's kinetic energy is 100% F.", "ε∞ is 2.05. What follows is for the undistorted crystal, and leaves out any vibration that stays imaginary with the long wave's own field. By the others, 1/ε∞ − 1/ε₀, as a mean over directions, is 0.370. The longitudinal polar modes that screen most lie between 13 and 67 meV. One mean stands for them only roughly. Of all this, only ε∞ counts as a value.", "Electrons, at Γ: the conductivity mass is 0.51, and α uses ⟨√m⟩² = 0.51. Summed over the polar modes, α is 5.97, and with a mean phonon of 29 meV the length √(ħ/2mω) is 16.0 Å. The polaron is bound by 196 meV, and its mass is 3.4. The polaron's binding and mass are unsure, since so strongly coupled a carrier may well trap itself and hop, which a large polaron's model doesn't describe. None of these numbers for the electrons counts as a value, since the crystal would distort.", "Holes, at Γ: the conductivity mass is 7.6, and α uses ⟨√m⟩² = 8.7, over 3 bands. Summed over the polar modes, α is 24.75, and with a mean phonon of 29 meV the length √(ħ/2mω) is 3.9 Å. The polaron is bound by 1990 meV, and its mass is 79000. With the band's anisotropy, the coupling is taken to add to the polaron's mass as α = 27.23 would in a round band. The bands' mixing, which is left out, would make the polaron heavier. By direction and band, the masses run from about 4.4 to 63 or more, so one mass stands for them only roughly. The polaron's binding and mass are unsure, since so strongly coupled a carrier may well trap itself and hop, which a large polaron's model doesn't describe. None of these numbers for the holes counts as a value, since the crystal would distort."]}, "run_times": {"this_property": ["r²SCAN DFPT Γ-point phonons, permittivity and Born charges with their ground state (10 atoms, 4×4×4 k-mesh, further k-points of its own for the field's response): 30 s on 4 vCPUs (AMD EPYC).", "r²SCAN single point with band energies (10 atoms, 4×4×4 k-mesh, bands at 49 k-points): 7 s on 4 vCPUs (AMD EPYC).", "Together these used 2.5 vCPU-minutes."]}}